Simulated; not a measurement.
{"formula": "ScZn2", "space_group": "P6_3/mmc", "property": "shifts of the vibrations at Γ with pressure", "method": {"name": "harmonic modes at Γ, from force constants by perturbation theory in r²SCAN, in cells with 2% less and more volume, with the shape and atoms relaxed", "program": "The DFT code, with our own scripts for the modes and their slopes", "known_error": "In our only test on a metal, Sb, the slope was nearly twice the measured one, while in 14 insulators without moments, half of 62 measured slopes, all under 10 cm⁻¹ per GPa, were met within 0.4."}, "notes": ["A Grüneisen parameter is −d ln ν/d ln V, and a slope is that times the frequency over the bulk modulus, both at zero pressure and 0 K.", "In our tests, two codes' Grüneisen parameters differed by up to 0.15 for lines above 170 cm⁻¹, and mostly by up to 0.4 for those from 90 to 150, and none under 90 was compared. For a line near 90 cm⁻¹ that pressure softens fast, they were −5.9 and −4.4.", "In our tests on 20 non-magnetic metals in r²SCAN, 1.5 times the k-points along each axis changed the highest line's Grüneisen parameter by 3% or less in 18, and by 10 and 14% in the other two.", "The k-points can move a metal's low modes far: in our tests a denser mesh raised one by half in one metal, and made a large imaginary one real in another.", "The remaining notes are on the crystal's structure and ground state.", "A real form can lie above another if it is made at high pressure or temperature. DFT can also misrank two forms, as r²SCAN puts rutile above anatase, and hcp Co above bcc."], "caution": "Some of these results are doubtful; see the notes after them.", "values": {"highest_mode_slope_cm-1_per_GPa": 5.2, "highest_mode_gruneisen_parameter": 1.87, "least_gruneisen_parameter_of_modes_from_50_cm-1": 1.31, "modes": [{"frequency_cm-1": 97, "symmetry": "E2g", "allowed_in": "Raman", "gruneisen_parameter": 1.5, "slope_cm-1_per_GPa": 1.6, "kinetic_energy_and_motion": "Zn 96%"}, {"frequency_cm-1": 105, "symmetry": "A2g", "allowed_in": "neither Raman nor infrared", "gruneisen_parameter": 1.5, "slope_cm-1_per_GPa": 1.7, "kinetic_energy_and_motion": "Zn 100%"}, {"frequency_cm-1": 106, "symmetry": "E2u", "allowed_in": "neither Raman nor infrared", "gruneisen_parameter": 1.4, "slope_cm-1_per_GPa": 1.6, "kinetic_energy_and_motion": "Zn 75%, Sc 25%"}, {"frequency_cm-1": 106, "symmetry": "B1u", "allowed_in": "neither Raman nor infrared", "gruneisen_parameter": 1.4, "slope_cm-1_per_GPa": 1.7, "kinetic_energy_and_motion": "Zn 100%"}, {"frequency_cm-1": 118, "symmetry": "B1g", "allowed_in": "neither Raman nor infrared", "gruneisen_parameter": 1.4, "slope_cm-1_per_GPa": 1.8, "kinetic_energy_and_motion": "Sc 88%"}, {"frequency_cm-1": 121, "symmetry": "E2u", "allowed_in": "neither Raman nor infrared", "gruneisen_parameter": 1.9, "slope_cm-1_per_GPa": 2.5, "kinetic_energy_and_motion": "Zn 61%, Sc 39%"}, {"frequency_cm-1": 130, "symmetry": "E1g", "allowed_in": "Raman", "gruneisen_parameter": 2.0, "slope_cm-1_per_GPa": 2.9, "kinetic_energy_and_motion": "Zn 100%"}, {"frequency_cm-1": 133, "symmetry": "E1u", "allowed_in": "infrared", "gruneisen_parameter": 1.9, "slope_cm-1_per_GPa": 2.8, "kinetic_energy_and_motion": "Zn 100%"}, {"frequency_cm-1": 157, "symmetry": "B1g", "allowed_in": "neither Raman nor infrared", "gruneisen_parameter": 2.0, "slope_cm-1_per_GPa": 3.4, "kinetic_energy_and_motion": "Zn 88%"}, {"frequency_cm-1": 163, "symmetry": "E2g", "allowed_in": "Raman", "gruneisen_parameter": 1.5, "slope_cm-1_per_GPa": 2.7, "kinetic_energy_and_motion": "Zn 78%, Sc 22%"}, {"frequency_cm-1": 164, "symmetry": "B2u", "allowed_in": "neither Raman nor infrared", "gruneisen_parameter": 1.9, "slope_cm-1_per_GPa": 3.4, "kinetic_energy_and_motion": "Zn 100%"}, {"frequency_cm-1": 166, "symmetry": "A2u", "allowed_in": "infrared", "gruneisen_parameter": 2.0, "slope_cm-1_per_GPa": 3.6, "kinetic_energy_and_motion": "Sc 65%, Zn 35%"}, {"frequency_cm-1": 170, "symmetry": "E1u", "allowed_in": "infrared", "gruneisen_parameter": 1.61, "slope_cm-1_per_GPa": 3.0, "kinetic_energy_and_motion": "Zn 57%, Sc 43%"}, {"frequency_cm-1": 175, "symmetry": "E2u", "allowed_in": "neither Raman nor infrared", "gruneisen_parameter": 2.19, "slope_cm-1_per_GPa": 4.2, "kinetic_energy_and_motion": "Zn 63%, Sc 37%"}, {"frequency_cm-1": 177, "symmetry": "A1g", "allowed_in": "Raman", "gruneisen_parameter": 1.35, "slope_cm-1_per_GPa": 2.6, "kinetic_energy_and_motion": "Sc 95%"}, {"frequency_cm-1": 186, "symmetry": "E1g", "allowed_in": "Raman", "gruneisen_parameter": 1.55, "slope_cm-1_per_GPa": 3.1, "kinetic_energy_and_motion": "Sc 100%"}, {"frequency_cm-1": 190, "symmetry": "E1u", "allowed_in": "infrared", "gruneisen_parameter": 2.15, "slope_cm-1_per_GPa": 4.5, "kinetic_energy_and_motion": "Zn 69%, Sc 31%"}, {"frequency_cm-1": 198, "symmetry": "B2u", "allowed_in": "neither Raman nor infrared", "gruneisen_parameter": 1.31, "slope_cm-1_per_GPa": 2.8, "kinetic_energy_and_motion": "Sc 92%"}, {"frequency_cm-1": 209, "symmetry": "E2g", "allowed_in": "Raman", "gruneisen_parameter": 1.78, "slope_cm-1_per_GPa": 4.1, "kinetic_energy_and_motion": "Sc 74%, Zn 26%"}, {"frequency_cm-1": 214, "symmetry": "A2u", "allowed_in": "infrared", "gruneisen_parameter": 2.06, "slope_cm-1_per_GPa": 4.8, "kinetic_energy_and_motion": "Zn 90%"}, {"frequency_cm-1": 243, "symmetry": "A1g", "allowed_in": "Raman", "gruneisen_parameter": 1.85, "slope_cm-1_per_GPa": 4.9, "kinetic_energy_and_motion": "Zn 95%"}, {"frequency_cm-1": 256, "symmetry": "B2u", "allowed_in": "neither Raman nor infrared", "gruneisen_parameter": 1.87, "slope_cm-1_per_GPa": 5.2, "kinetic_energy_and_motion": "Zn 93%"}], "bulk_modulus_GPa": 92, "percent_change_of_axes_for_1_percent_of_volume": {"a": 0.33, "c": 0.35}}, "structure": {"cell": {"a": 5.217, "c": 8.409}, "sites": [["Sc", "4f", "1/3", "2/3", 0.0617], ["Zn", "2a", 0, 0, 0], ["Zn", "6h", 0.8291, 0.6582, 0.25]], "relaxed_in": "r²SCAN", "starting_structure": "a calculated one from the Materials Project"}, "ground_state": {"method": "r²SCAN", "program": "dft", "energy_above_hull_meV_per_atom": 18, "magnetic_order": "none"}, "notes_on_the_results": {"notes": ["If it's really a metal, free electrons largely hide the infrared lines.", "A separate calculation of its harmonic spectrum, by frozen waves, found no imaginary mode at its own wavevectors.", "The remaining notes are on the crystal's structure and ground state.", "The crystal lies 18 meV per atom above another structure of this formula, one built by analogy with a form of LuZn₂, in space group P6/mmm."]}, "run_times": {"this_property": ["r²SCAN relaxation in a fixed cell, 5 runs (12 atoms, 600 k-points): from 11 s (1 step) to 17 s (3 steps) on 16 vCPUs, summing to 72 s.", "r²SCAN DFPT Γ-point phonons with their ground state, 3 runs (12 atoms, 600 k-points): 15 to 17 min each on 16 vCPUs (AMD EPYC), summing to 47 min.", "Together these used 13 vCPU-hours."]}}